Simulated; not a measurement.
{"formula": "TaSe4", "space_group": "P4/mcc", "property": "band gap", "method": {"name": "HSE06, without phonons or spin–orbit coupling, but for the values that name the coupling", "program": "dft", "known_error": "In our tests HSE06 closed several narrow gaps, of up to 0.3 eV, and an optical one of 0.75 eV. A zero can also be false where the real crystal has a lower symmetry."}, "notes": ["The calculation keeps the crystal's symmetry, so it could miss a gap that needs orbitals or charges to order, or atoms to pair."], "values": {"band_gap_eV": 0.0, "band_gap_with_spin_orbit_eV": 0.0}, "structure": {"cell": {"a": 5.968, "c": 6.433}, "sites": [["Ta", "2a", 0, 0, 0.25], ["Se", "8m", 0.1338, 0.3333, 0]], "relaxed_in": "r²SCAN", "starting_structure": "a calculated one, made by putting other elements into a structure from the Materials Project or the Crystallography Open Database and relaxing it with the learned potential PET-OMat"}, "ground_state": {"method": "r²SCAN", "program": "dft", "energy_above_hull_meV_per_atom": 46, "band_gap_eV": 0.0, "band_gap_with_spin_orbit_eV": 0.0, "magnetic_order": "none"}, "notes_on_the_results": {"notes": ["When HSE06 is made self-consistent with spin–orbit coupling, there is still no gap."]}, "run_times": {"this_property": ["HSE06 single point with band energies (10 atoms, 5×5×5 k-mesh, bands at 8 k-points): 6.4 min on 16 vCPUs (Intel Xeon).", "HSE06 single point (10 atoms, 5×5×5 k-mesh): 25 s on 16 vCPUs (AMD EPYC).", "r²SCAN+SOC single point with band energies (10 atoms, 128 k-points, with a search for the band edges over many further k-points): 22 s on 16 vCPUs (AMD EPYC).", "HSE06+SOC single point with band energies (10 atoms, 5×5×5 k-mesh, bands at 2 k-points): 8.6 min on 32 vCPUs (AMD EPYC).", "Together these used 6.5 vCPU-hours."]}}